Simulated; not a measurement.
{"material": "amorphous Hf₀.₆Sn₀.₄O₂ on GaN", "family": "amorphous insulators on GaN and silicon carbide", "design": {"channel": "GaN", "host": "Hf", "guest": "Sn", "share": 0.4, "nitrogen": 0}, "what": "one periodic stack of amorphous Hf₀.₆Sn₀.₄O₂ and GaN(0001), with two interfaces", "formula": "Ga120Hf21Sn14H18N120O79", "method": "Quenched from the melt with the learned potential PET-MAD, and partly relaxed in r²SCAN with the channel's inner planes held. The barriers use this stack's line-up, HSE06 edges for the channel, and dielectric-dependent PBE0 edges for the vibrating glass. The channel is two mirrored halves, whose backs are capped with hydrogen and face each other across a gap.", "check_against_measurements": {"summary": "Barriers for holes were compared with 18 photoemission values from three groups, mostly of simple oxides on GaN. A change of insulator within one group's values was 0.63 eV off, against 1.03 eV for predicting no change, but among the metal oxides alone it was hardly better than predicting no change. Barriers for electrons failed the same check (1.6 eV off, no better than no change), and oxynitrides, the interface's own dipole and the other properties are unchecked.", "properties": {"barrier for holes": {"bar": "missed, with an error in a change of 0.63 eV, where 0.5 was allowed and predicting no change gives 1.03", "least_change_taken_as_resolved": "0.65 eV"}}, "failed": {"barrier for electrons": "an error in a change of 1.63 eV, against a bar of 0.50 and 1.60 for predicting no change"}}, "known_limit": "Against 12 measured cases on GaN and SiC, ten of this method's conduction edges were within about 0.8 eV, as often high as low. MgO's was about 3 eV too low, and that of an oxide of Al and Ti 1.5 eV too high. So a change in the barrier for electrons between insulators was no better than predicting none.", "caveats": ["By our own rule, a cell is partly crystallised if its cations' strongest Bragg peak is over half a perfect crystal's. Glassy ones have 0.15 to 0.4 of it, and some lie between.", "The hybrid's gaps of these glasses can miss those of real films by about 2 eV either way. Silica's is 9.9 eV against a measured 8.9 (Afanas'ev and Stesmans, 2000), and MgO's barriers on GaN are 2.3 eV for holes and 0.1 for electrons, against a measured 1.2 and 2.8 (Supardan and colleagues, 2019)."], "against_photoemission": "This very pair wasn't compared. In the check's HfO₂ on GaN, the barrier for holes is 0.31 eV above the median of 2 series of measurements (whose values span 1.3 eV). This design may miss by another amount.", "quench_ps": 13.8, "partly_crystallised": false, "strongest_bragg_peak_of_the_cations": 0.364, "barriers_ev": {"electrons": 0.77, "holes": 0.677}, "r2scan_gap_at_one_k_point_ev": 2.138, "largest_force_left_ev_angstrom": 0.103, "structure_from_learned_potential": {"lattice_angstrom": [[9.567, 5.524, 0.0], [-9.567, 5.524, 0.0], [0.0, 0.0, 46.793]], "sites_fractional": [["Ga", 0.0006, 0.4991, 0.5998], ["Ga", 0.1645, 0.8334, 0.592], ["Ga", 0.0011, 0.0045, 0.5987], ["Ga", 0.1706, 0.3385, 0.5975], ["Ga", 0.3347, 0.6708, 0.5997], ["Ga", 0.3337, 0.1725, 0.5986], ["Ga", 0.503, 0.5052, 0.6], ["Ga", 0.6646, 0.8375, 0.6005], ["Ga", 0.4973, 0.0032, 0.599], ["Ga", 0.6645, 0.3333, 0.602], ["Ga", 0.83, 0.6667, 0.5975], ["Ga", 0.8323, 0.1708, 0.6016], ["N", 0.1642, 0.6667, 0.5851], ["N", 0.3306, 0.0031, 0.5855], ["N", 0.1671, 0.1688, 0.5852], ["N", 0.3376, 0.5054, 0.5852], ["N", 0.4981, 0.8375, 0.5856], ["N", 0.5023, 0.3365, 0.5862], ["N", 0.6663, 0.6729, 0.5853], ["N", 0.8343, 0.0046, 0.5868], ["N", 0.6659, 0.1696, 0.5861], ["N", 0.8317, 0.4979, 0.5866], ["N", 0.9998, 0.8374, 0.5847], ["N", 0.9995, 0.3323, 0.5857], ["Ga", 0.1663, 0.6646, 0.5432], ["Ga", 0.335, 0.002, 0.5431], ["Ga", 0.1667, 0.1669, 0.5437], ["Ga", 0.3346, 0.5009, 0.544], ["Ga", 0.5, 0.8337, 0.5443], ["Ga", 0.5016, 0.3346, 0.5445], ["Ga", 0.6658, 0.6677, 0.5441], ["Ga", 0.8328, 0.0009, 0.5448], ["Ga", 0.6675, 0.1679, 0.5446], ["Ga", 0.8326, 0.4985, 0.5446], ["Ga", 0.9985, 0.834, 0.5428], ["Ga", 0.9991, 0.3322, 0.5442], ["N", 0.0, 0.5, 0.5304], ["N", 0.1667, 0.8333, 0.5304], ["N", 0.0, 0.0, 0.5304], ["N", 0.1667, 0.3333, 0.5304], ["N", 0.3333, 0.6667, 0.5304], ["N", 0.3333, 0.1667, 0.5304], ["N", 0.5, 0.5, 0.5304], ["N", 0.6667, 0.8333, 0.5304], ["N", 0.5, 0.0, 0.5304], ["N", 0.6667, 0.3333, 0.5304], ["N", 0.8333, 0.6667, 0.5304], ["N", 0.8333, 0.1667, 0.5304], ["Ga", 0.0, 0.5, 0.4886], ["Ga", 0.1667, 0.8333, 0.4886], ["Ga", 0.0, 0.0, 0.4886], ["Ga", 0.1667, 0.3333, 0.4886], ["Ga", 0.3333, 0.6667, 0.4886], ["Ga", 0.3333, 0.1667, 0.4886], ["Ga", 0.5, 0.5, 0.4886], ["Ga", 0.6667, 0.8333, 0.4886], ["Ga", 0.5, 0.0, 0.4886], ["Ga", 0.6667, 0.3333, 0.4886], ["Ga", 0.8333, 0.6667, 0.4886], ["Ga", 0.8333, 0.1667, 0.4886], ["N", 0.1667, 0.6667, 0.4749], ["N", 0.3333, 1.0, 0.4749], ["N", 0.1667, 0.1667, 0.4749], ["N", 0.3333, 0.5, 0.4749], ["N", 0.5, 0.8333, 0.4749], ["N", 0.5, 0.3333, 0.4749], ["N", 0.6667, 0.6667, 0.4749], ["N", 0.8333, 1.0, 0.4749], ["N", 0.6667, 0.1667, 0.4749], ["N", 0.8333, 0.5, 0.4749], ["N", 0.0, 0.8333, 0.4749], ["N", 1.0, 0.3333, 0.4749], ["Ga", 0.1667, 0.6667, 0.4331], ["Ga", 0.3333, 1.0, 0.4331], ["Ga", 0.1667, 0.1667, 0.4331], ["Ga", 0.3333, 0.5, 0.4331], ["Ga", 0.5, 0.8333, 0.4331], ["Ga", 0.5, 0.3333, 0.4331], ["Ga", 0.6667, 0.6667, 0.4331], ["Ga", 0.8333, 1.0, 0.4331], ["Ga", 0.6667, 0.1667, 0.4331], ["Ga", 0.8333, 0.5, 0.4331], ["Ga", 0.0, 0.8333, 0.4331], ["Ga", 1.0, 0.3333, 0.4331], ["N", 0.0, 0.5, 0.4194], ["N", 0.1667, 0.8333, 0.4194], ["N", 0.0, 0.0, 0.4194], ["N", 0.1667, 0.3333, 0.4194], ["N", 0.3333, 0.6667, 0.4194], ["N", 0.3333, 0.1667, 0.4194], ["N", 0.5, 0.5, 0.4194], ["N", 0.6667, 0.8333, 0.4194], ["N", 0.5, 0.0, 0.4194], ["N", 0.6667, 0.3333, 0.4194], ["N", 0.8333, 0.6667, 0.4194], ["N", 0.8333, 0.1667, 0.4194], ["Ga", 0.0, 0.5, 0.3776], ["Ga", 0.1667, 0.8333, 0.3776], ["Ga", 0.0, 0.0, 0.3776], ["Ga", 0.1667, 0.3333, 0.3776], ["Ga", 0.3333, 0.6667, 0.3776], ["Ga", 0.3333, 0.1667, 0.3776], ["Ga", 0.5, 0.5, 0.3776], ["Ga", 0.6667, 0.8333, 0.3776], ["Ga", 0.5, 0.0, 0.3776], ["Ga", 0.6667, 0.3333, 0.3776], ["Ga", 0.8333, 0.6667, 0.3776], ["Ga", 0.8333, 0.1667, 0.3776], ["N", 0.1667, 0.6667, 0.3639], ["N", 0.3333, 1.0, 0.3639], ["N", 0.1667, 0.1667, 0.3639], ["N", 0.3333, 0.5, 0.3639], ["N", 0.5, 0.8333, 0.3639], ["N", 0.5, 0.3333, 0.3639], ["N", 0.6667, 0.6667, 0.3639], ["N", 0.8333, 1.0, 0.3639], ["N", 0.6667, 0.1667, 0.3639], ["N", 0.8333, 0.5, 0.3639], ["N", 0.0, 0.8333, 0.3639], ["N", 1.0, 0.3333, 0.3639], ["H", 0.3333, 1.0, 0.3421], ["H", 0.1667, 0.1667, 0.3421], ["H", 0.3333, 0.5, 0.3421], ["H", 0.5, 0.8333, 0.3421], ["H", 0.6667, 0.6667, 0.3421], ["H", 0.6667, 0.1667, 0.3421], ["H", 0.8333, 0.5, 0.3421], ["H", 0.0, 0.8333, 0.3421], ["H", 1.0, 0.3333, 0.3421], ["Ga", 0.0039, 0.5004, 0.001], ["Ga", 0.172, 0.8339, 0.0002], ["Ga", 0.0037, 0.9975, 0.9996], ["Ga", 0.1676, 0.3315, 0.9995], ["Ga", 0.3356, 0.6643, 0.0011], ["Ga", 0.3353, 0.1648, 0.9998], ["Ga", 0.504, 0.4987, 0.9996], ["Ga", 0.6712, 0.829, 0.0018], ["Ga", 0.5024, 0.9989, 0.0016], ["Ga", 0.6675, 0.3322, 0.0011], ["Ga", 0.8361, 0.6648, 0.0], ["Ga", 0.8358, 0.164, 0.0006], ["N", 0.1709, 0.6674, 0.014], ["N", 0.3364, 0.0006, 0.0143], ["N", 0.1693, 0.1658, 0.0135], ["N", 0.3362, 0.4971, 0.0135], ["N", 0.5035, 0.8319, 0.0142], ["N", 0.5005, 0.3316, 0.0137], ["N", 0.669, 0.6618, 0.0145], ["N", 0.8372, 0.9977, 0.0137], ["N", 0.6683, 0.1657, 0.0142], ["N", 0.8346, 0.4989, 0.0141], ["N", 0.0028, 0.8308, 0.0138], ["N", 0.0031, 0.332, 0.0142], ["Ga", 0.1672, 0.667, 0.0556], ["Ga", 0.3335, 0.0003, 0.0557], ["Ga", 0.1671, 0.1667, 0.0551], ["Ga", 0.3337, 0.4992, 0.0552], ["Ga", 0.5004, 0.8331, 0.0557], ["Ga", 0.4999, 0.3331, 0.0554], ["Ga", 0.667, 0.6655, 0.0557], ["Ga", 0.8343, 1.0, 0.0554], ["Ga", 0.667, 0.1667, 0.0557], ["Ga", 0.8335, 0.5002, 0.0555], ["Ga", 0.0003, 0.8331, 0.0553], ["Ga", 0.0008, 0.3332, 0.0555], ["N", 0.0, 0.5, 0.0692], ["N", 0.1667, 0.8333, 0.0692], ["N", 0.0, 0.0, 0.0692], ["N", 0.1667, 0.3333, 0.0692], ["N", 0.3333, 0.6667, 0.0692], ["N", 0.3333, 0.1667, 0.0692], ["N", 0.5, 0.5, 0.0692], ["N", 0.6667, 0.8333, 0.0692], ["N", 0.5, 0.0, 0.0692], ["N", 0.6667, 0.3333, 0.0692], ["N", 0.8333, 0.6667, 0.0692], ["N", 0.8333, 0.1667, 0.0692], ["Ga", 0.0, 0.5, 0.111], ["Ga", 0.1667, 0.8333, 0.111], ["Ga", 0.0, 0.0, 0.111], ["Ga", 0.1667, 0.3333, 0.111], ["Ga", 0.3333, 0.6667, 0.111], ["Ga", 0.3333, 0.1667, 0.111], ["Ga", 0.5, 0.5, 0.111], ["Ga", 0.6667, 0.8333, 0.111], ["Ga", 0.5, 0.0, 0.111], ["Ga", 0.6667, 0.3333, 0.111], ["Ga", 0.8333, 0.6667, 0.111], ["Ga", 0.8333, 0.1667, 0.111], ["N", 0.1667, 0.6667, 0.1247], ["N", 0.3333, 1.0, 0.1247], ["N", 0.1667, 0.1667, 0.1247], ["N", 0.3333, 0.5, 0.1247], ["N", 0.5, 0.8333, 0.1247], ["N", 0.5, 0.3333, 0.1247], ["N", 0.6667, 0.6667, 0.1247], ["N", 0.8333, 1.0, 0.1247], ["N", 0.6667, 0.1667, 0.1247], ["N", 0.8333, 0.5, 0.1247], ["N", 0.0, 0.8333, 0.1247], ["N", 1.0, 0.3333, 0.1247], ["Ga", 0.1667, 0.6667, 0.1665], ["Ga", 0.3333, 1.0, 0.1665], ["Ga", 0.1667, 0.1667, 0.1665], ["Ga", 0.3333, 0.5, 0.1665], ["Ga", 0.5, 0.8333, 0.1665], ["Ga", 0.5, 0.3333, 0.1665], ["Ga", 0.6667, 0.6667, 0.1665], ["Ga", 0.8333, 1.0, 0.1665], ["Ga", 0.6667, 0.1667, 0.1665], ["Ga", 0.8333, 0.5, 0.1665], ["Ga", 0.0, 0.8333, 0.1665], ["Ga", 1.0, 0.3333, 0.1665], ["N", 0.0, 0.5, 0.1802], ["N", 0.1667, 0.8333, 0.1802], ["N", 0.0, 0.0, 0.1802], ["N", 0.1667, 0.3333, 0.1802], ["N", 0.3333, 0.6667, 0.1802], ["N", 0.3333, 0.1667, 0.1802], ["N", 0.5, 0.5, 0.1802], ["N", 0.6667, 0.8333, 0.1802], ["N", 0.5, 0.0, 0.1802], ["N", 0.6667, 0.3333, 0.1802], ["N", 0.8333, 0.6667, 0.1802], ["N", 0.8333, 0.1667, 0.1802], ["Ga", 0.0, 0.5, 0.222], ["Ga", 0.1667, 0.8333, 0.222], ["Ga", 0.0, 0.0, 0.222], ["Ga", 0.1667, 0.3333, 0.222], ["Ga", 0.3333, 0.6667, 0.222], ["Ga", 0.3333, 0.1667, 0.222], ["Ga", 0.5, 0.5, 0.222], ["Ga", 0.6667, 0.8333, 0.222], ["Ga", 0.5, 0.0, 0.222], ["Ga", 0.6667, 0.3333, 0.222], ["Ga", 0.8333, 0.6667, 0.222], ["Ga", 0.8333, 0.1667, 0.222], ["N", 0.1667, 0.6667, 0.2357], ["N", 0.3333, 1.0, 0.2357], ["N", 0.1667, 0.1667, 0.2357], ["N", 0.3333, 0.5, 0.2357], ["N", 0.5, 0.8333, 0.2357], ["N", 0.5, 0.3333, 0.2357], ["N", 0.6667, 0.6667, 0.2357], ["N", 0.8333, 1.0, 0.2357], ["N", 0.6667, 0.1667, 0.2357], ["N", 0.8333, 0.5, 0.2357], ["N", 0.0, 0.8333, 0.2357], ["N", 1.0, 0.3333, 0.2357], ["H", 0.3333, 1.0, 0.2575], ["H", 0.1667, 0.1667, 0.2575], ["H", 0.3333, 0.5, 0.2575], ["H", 0.5, 0.8333, 0.2575], ["H", 0.6667, 0.6667, 0.2575], ["H", 0.6667, 0.1667, 0.2575], ["H", 0.8333, 0.5, 0.2575], ["H", 0.0, 0.8333, 0.2575], ["H", 1.0, 0.3333, 0.2575], ["O", 0.0067, 0.0105, 0.6968], ["Hf", 0.683, 0.665, 0.9319], ["O", 0.0147, 0.1384, 0.907], ["O", 0.3605, 0.179, 0.7467], ["Sn", 0.517, 0.3341, 0.9339], ["O", 0.3607, 0.7286, 0.8585], ["O", 0.5215, 0.4949, 0.9594], ["Hf", 0.9903, 0.1598, 0.7786], ["O", 0.3913, 0.5538, 0.6845], ["O", 0.6918, 0.964, 0.6967], ["O", 0.2064, 0.783, 0.8007], ["O", 0.2756, 0.1415, 0.6902], ["Hf", 0.1519, 0.6419, 0.7664], ["O", 0.1789, 0.9976, 0.9164], ["Sn", 0.1731, 0.1019, 0.729], ["O", 0.8544, 0.0955, 0.7389], ["O", 0.5036, 0.6614, 0.9176], ["Hf", 0.7031, 0.1265, 0.8296], ["O", 0.6557, 0.716, 0.8011], ["O", 0.6602, 0.3237, 0.6429], ["O", 0.1838, 0.8192, 0.8548], ["O", 0.8405, 0.6842, 0.9603], ["Hf", 0.5365, 0.3456, 0.7378], ["Sn", 0.184, 0.6776, 0.8858], ["O", 0.0184, 0.007, 0.7572], ["O", 0.6863, 0.2231, 0.7959], ["O", 0.6544, 0.7789, 0.8662], ["Hf", 0.549, 0.8104, 0.7767], ["O", 0.5376, 0.5163, 0.638], ["O", 0.8903, 0.7476, 0.7328], ["O", 0.9599, 0.5088, 0.7407], ["Hf", 0.3147, 0.4975, 0.932], ["O", 0.7531, 0.0489, 0.8652], ["O", 0.8528, 0.8232, 0.9132], ["O", 0.9795, 0.5478, 0.7962], ["O", 0.0724, 0.8016, 0.6804], ["Sn", 0.4745, 0.1955, 0.6662], ["O", 0.8313, 0.5341, 0.6864], ["O", 0.9553, 0.3141, 0.7655], ["O", 0.8378, 0.2671, 0.6996], ["O", 0.8533, 0.6911, 0.6351], ["Hf", 0.018, 0.8165, 0.9356], ["O", 0.1819, 0.3311, 0.9598], ["O", 0.9993, 0.5001, 0.9625], ["O", 0.1064, 0.3027, 0.6858], ["O", 0.3506, 0.1672, 0.9598], ["O", 0.1636, 0.7711, 0.7381], ["Hf", 0.8161, 0.3821, 0.7738], ["Hf", 0.1554, 0.159, 0.9338], ["O", 0.8085, 0.177, 0.6412], ["Hf", 0.8522, 0.3895, 0.6665], ["O", 0.0429, 0.6946, 0.9094], ["Hf", 0.8168, 0.4592, 0.8752], ["Sn", 0.828, 0.9126, 0.7204], ["O", 0.9395, 0.9302, 0.8537], ["O", 0.2027, 0.5297, 0.9057], ["O", 0.3514, 0.6577, 0.9617], ["O", 0.7452, 0.3067, 0.8497], ["Sn", 0.1552, 0.1795, 0.6628], ["O", 0.0694, 0.5164, 0.6912], ["Hf", 0.294, 0.4425, 0.7647], ["Hf", 0.568, 0.5648, 0.677], ["O", 0.4839, 0.9742, 0.9621], ["Sn", 0.9993, 0.6597, 0.7115], ["O", 0.7461, 0.7536, 0.6876], ["Hf", 0.3579, 0.8608, 0.8307], ["Hf", 0.9269, 0.8267, 0.6646], ["O", 0.1789, 0.3051, 0.794], ["Hf", 0.2109, 0.5055, 0.6641], ["Sn", 0.6761, 0.1012, 0.7246], ["O", 0.1843, 0.8523, 0.9611], ["O", 0.6579, 0.7995, 0.963], ["O", 0.7044, 0.4868, 0.7671], ["O", 0.1991, 0.5193, 0.7404], ["O", 0.5475, 0.9136, 0.8111], ["O", 0.6712, 0.3336, 0.9611], ["O", 0.6907, 0.7924, 0.75], ["O", 0.0083, 0.473, 0.6382], ["O", 0.5588, 0.1025, 0.6889], ["Hf", 0.0201, 0.6898, 0.8275], ["O", 0.0311, 0.0002, 0.9609], ["O", 0.0158, 0.5522, 0.8589], ["Sn", 0.8629, 0.98, 0.8871], ["O", 0.5074, 0.0165, 0.8544], ["O", 0.3529, 0.6493, 0.7805], ["O", 0.3798, 0.8487, 0.91], ["O", 0.1949, 0.3436, 0.6365], ["Sn", 0.6416, 0.0074, 0.6587], ["Sn", 0.783, 0.6931, 0.7698], ["O", 0.1544, 0.2724, 0.7388], ["O", 0.8305, 0.1659, 0.962], ["O", 0.6577, 0.8572, 0.639], ["O", 0.3397, 0.3342, 0.9174], ["O", 0.6634, 0.9466, 0.9139], ["O", 0.487, 0.022, 0.638], ["O", 0.8483, 0.095, 0.8083], ["O", 0.6695, 0.2667, 0.7408], ["O", 0.0215, 0.0094, 0.6391], ["O", 0.8238, 0.6206, 0.8494], ["Hf", 0.3523, 0.9998, 0.9322], ["O", 0.9166, 0.7688, 0.8031], ["Sn", 0.515, 0.8291, 0.9422], ["Sn", 0.778, 0.7683, 0.8361], ["Sn", 0.8461, 0.3336, 0.9453], ["O", 0.845, 0.3569, 0.9056], ["O", 0.4734, 0.479, 0.749], ["O", 0.3303, 0.1829, 0.6383], ["O", 0.3059, 0.6583, 0.6373], ["Hf", 0.5568, 0.8848, 0.8773], ["O", 0.6692, 0.4973, 0.9101], ["Hf", 0.0248, 0.3524, 0.7219], ["O", 0.5494, 0.9444, 0.75], ["O", 0.5346, 0.3739, 0.6941], ["O", 0.4941, 0.1682, 0.9136]]}, "structure_after_r2scan": {"lattice_angstrom": [[9.567, 5.524, 0.0], [-9.567, 5.524, 0.0], [0.0, 0.0, 46.793]], "sites_fractional": [["Ga", 0.998, 0.498, 0.5999], ["Ga", 0.1637, 0.833, 0.5925], ["Ga", 0.9991, 0.004, 0.5987], ["Ga", 0.1686, 0.3376, 0.5978], ["Ga", 0.3324, 0.669, 0.5999], ["Ga", 0.3316, 0.1713, 0.599], ["Ga", 0.5008, 0.5041, 0.6001], ["Ga", 0.6635, 0.8364, 0.6005], ["Ga", 0.4956, 0.0015, 0.5988], ["Ga", 0.6611, 0.3312, 0.6021], ["Ga", 0.8279, 0.666, 0.5976], ["Ga", 0.8297, 0.1695, 0.6017], ["N", 0.1621, 0.6657, 0.5852], ["N", 0.3294, 0.0029, 0.5854], ["N", 0.1658, 0.1683, 0.5853], ["N", 0.3354, 0.5041, 0.5853], ["N", 0.4964, 0.8356, 0.5857], ["N", 0.4998, 0.3353, 0.5863], ["N", 0.6639, 0.6713, 0.5852], ["N", 0.8328, 0.0042, 0.5866], ["N", 0.6642, 0.1689, 0.586], ["N", 0.829, 0.4969, 0.5868], ["N", 0.9986, 0.8369, 0.5849], ["N", 0.9976, 0.3314, 0.5858], ["Ga", 0.1662, 0.6646, 0.5434], ["Ga", 0.3347, 0.002, 0.5433], ["Ga", 0.1666, 0.167, 0.5439], ["Ga", 0.3344, 0.5008, 0.5442], ["Ga", 0.4998, 0.8334, 0.5444], ["Ga", 0.5012, 0.3344, 0.5446], ["Ga", 0.6653, 0.6675, 0.5441], ["Ga", 0.8326, 0.0009, 0.5448], ["Ga", 0.6673, 0.1679, 0.5447], ["Ga", 0.8322, 0.4983, 0.5448], ["Ga", 0.9985, 0.834, 0.5431], ["Ga", 0.9989, 0.332, 0.5444], ["N", 0.0, 0.5, 0.5304], ["N", 0.1667, 0.8333, 0.5304], ["N", 0.0, 0.0, 0.5304], ["N", 0.1667, 0.3333, 0.5304], ["N", 0.3333, 0.6667, 0.5304], ["N", 0.3333, 0.1667, 0.5304], ["N", 0.5, 0.5, 0.5304], ["N", 0.6667, 0.8333, 0.5304], ["N", 0.5, 0.0, 0.5304], ["N", 0.6667, 0.3333, 0.5304], ["N", 0.8333, 0.6667, 0.5304], ["N", 0.8333, 0.1667, 0.5304], ["Ga", 0.0, 0.5, 0.4886], ["Ga", 0.1667, 0.8333, 0.4886], ["Ga", 0.0, 0.0, 0.4886], ["Ga", 0.1667, 0.3333, 0.4886], ["Ga", 0.3333, 0.6667, 0.4886], ["Ga", 0.3333, 0.1667, 0.4886], ["Ga", 0.5, 0.5, 0.4886], ["Ga", 0.6667, 0.8333, 0.4886], ["Ga", 0.5, 0.0, 0.4886], ["Ga", 0.6667, 0.3333, 0.4886], ["Ga", 0.8333, 0.6667, 0.4886], ["Ga", 0.8333, 0.1667, 0.4886], ["N", 0.1667, 0.6667, 0.4749], ["N", 0.3333, 1.0, 0.4749], ["N", 0.1667, 0.1667, 0.4749], ["N", 0.3333, 0.5, 0.4749], ["N", 0.5, 0.8333, 0.4749], ["N", 0.5, 0.3333, 0.4749], ["N", 0.6667, 0.6667, 0.4749], ["N", 0.8333, 1.0, 0.4749], ["N", 0.6667, 0.1667, 0.4749], ["N", 0.8333, 0.5, 0.4749], ["N", 0.0, 0.8333, 0.4749], ["N", 1.0, 0.3333, 0.4749], ["Ga", 0.1667, 0.6667, 0.4331], ["Ga", 0.3333, 1.0, 0.4331], ["Ga", 0.1667, 0.1667, 0.4331], ["Ga", 0.3333, 0.5, 0.4331], ["Ga", 0.5, 0.8333, 0.4331], ["Ga", 0.5, 0.3333, 0.4331], ["Ga", 0.6667, 0.6667, 0.4331], ["Ga", 0.8333, 1.0, 0.4331], ["Ga", 0.6667, 0.1667, 0.4331], ["Ga", 0.8333, 0.5, 0.4331], ["Ga", 0.0, 0.8333, 0.4331], ["Ga", 1.0, 0.3333, 0.4331], ["N", 0.0, 0.5, 0.4194], ["N", 0.1667, 0.8333, 0.4194], ["N", 0.0, 0.0, 0.4194], ["N", 0.1667, 0.3333, 0.4194], ["N", 0.3333, 0.6667, 0.4194], ["N", 0.3333, 0.1667, 0.4194], ["N", 0.5, 0.5, 0.4194], ["N", 0.6667, 0.8333, 0.4194], ["N", 0.5, 0.0, 0.4194], ["N", 0.6667, 0.3333, 0.4194], ["N", 0.8333, 0.6667, 0.4194], ["N", 0.8333, 0.1667, 0.4194], ["Ga", 0.0, 0.5, 0.3776], ["Ga", 0.1667, 0.8333, 0.3776], ["Ga", 0.0, 0.0, 0.3776], ["Ga", 0.1667, 0.3333, 0.3776], ["Ga", 0.3333, 0.6667, 0.3776], ["Ga", 0.3333, 0.1667, 0.3776], ["Ga", 0.5, 0.5, 0.3776], ["Ga", 0.6667, 0.8333, 0.3776], ["Ga", 0.5, 0.0, 0.3776], ["Ga", 0.6667, 0.3333, 0.3776], ["Ga", 0.8333, 0.6667, 0.3776], ["Ga", 0.8333, 0.1667, 0.3776], ["N", 0.1667, 0.6667, 0.3639], ["N", 0.3333, 1.0, 0.3639], ["N", 0.1667, 0.1667, 0.3639], ["N", 0.3333, 0.5, 0.3639], ["N", 0.5, 0.8333, 0.3639], ["N", 0.5, 0.3333, 0.3639], ["N", 0.6667, 0.6667, 0.3639], ["N", 0.8333, 1.0, 0.3639], ["N", 0.6667, 0.1667, 0.3639], ["N", 0.8333, 0.5, 0.3639], ["N", 0.0, 0.8333, 0.3639], ["N", 1.0, 0.3333, 0.3639], ["H", 0.3333, 1.0, 0.3421], ["H", 0.1667, 0.1667, 0.3421], ["H", 0.3333, 0.5, 0.3421], ["H", 0.5, 0.8333, 0.3421], ["H", 0.6667, 0.6667, 0.3421], ["H", 0.6667, 0.1667, 0.3421], ["H", 0.8333, 0.5, 0.3421], ["H", 0.0, 0.8333, 0.3421], ["H", 1.0, 0.3333, 0.3421], ["Ga", 0.0031, 0.4996, 0.0007], ["Ga", 0.171, 0.8337, 0.0001], ["Ga", 0.0033, 0.9979, 0.9997], ["Ga", 0.167, 0.3313, 0.9995], ["Ga", 0.3348, 0.6639, 0.001], ["Ga", 0.3347, 0.1646, 1.0], ["Ga", 0.5034, 0.4982, 0.9999], ["Ga", 0.6704, 0.8289, 0.0019], ["Ga", 0.502, 0.9988, 0.0016], ["Ga", 0.6669, 0.3321, 0.0011], ["Ga", 0.8356, 0.6649, 0.0001], ["Ga", 0.8351, 0.1642, 0.0002], ["N", 0.1701, 0.667, 0.0138], ["N", 0.3358, 0.0001, 0.0142], ["N", 0.1689, 0.1659, 0.0135], ["N", 0.3357, 0.497, 0.0134], ["N", 0.5028, 0.8315, 0.0142], ["N", 0.5002, 0.3313, 0.0138], ["N", 0.6688, 0.662, 0.0145], ["N", 0.8365, 0.998, 0.0135], ["N", 0.668, 0.1657, 0.0142], ["N", 0.8343, 0.499, 0.014], ["N", 0.0024, 0.8312, 0.0137], ["N", 0.0026, 0.3315, 0.0141], ["Ga", 0.167, 0.667, 0.0554], ["Ga", 0.3334, 0.0002, 0.0556], ["Ga", 0.167, 0.1668, 0.0551], ["Ga", 0.3335, 0.4991, 0.0552], ["Ga", 0.5002, 0.8331, 0.0557], ["Ga", 0.4998, 0.3331, 0.0554], ["Ga", 0.667, 0.6655, 0.0558], ["Ga", 0.8343, 0.0002, 0.0553], ["Ga", 0.667, 0.1667, 0.0556], ["Ga", 0.8335, 0.5003, 0.0555], ["Ga", 0.0002, 0.8331, 0.0552], ["Ga", 0.0006, 0.3331, 0.0554], ["N", 0.0, 0.5, 0.0692], ["N", 0.1667, 0.8333, 0.0692], ["N", 0.0, 0.0, 0.0692], ["N", 0.1667, 0.3333, 0.0692], ["N", 0.3333, 0.6667, 0.0692], ["N", 0.3333, 0.1667, 0.0692], ["N", 0.5, 0.5, 0.0692], ["N", 0.6667, 0.8333, 0.0692], ["N", 0.5, 0.0, 0.0692], ["N", 0.6667, 0.3333, 0.0692], ["N", 0.8333, 0.6667, 0.0692], ["N", 0.8333, 0.1667, 0.0692], ["Ga", 0.0, 0.5, 0.111], ["Ga", 0.1667, 0.8333, 0.111], ["Ga", 0.0, 0.0, 0.111], ["Ga", 0.1667, 0.3333, 0.111], ["Ga", 0.3333, 0.6667, 0.111], ["Ga", 0.3333, 0.1667, 0.111], ["Ga", 0.5, 0.5, 0.111], ["Ga", 0.6667, 0.8333, 0.111], ["Ga", 0.5, 0.0, 0.111], ["Ga", 0.6667, 0.3333, 0.111], ["Ga", 0.8333, 0.6667, 0.111], ["Ga", 0.8333, 0.1667, 0.111], ["N", 0.1667, 0.6667, 0.1247], ["N", 0.3333, 1.0, 0.1247], ["N", 0.1667, 0.1667, 0.1247], ["N", 0.3333, 0.5, 0.1247], ["N", 0.5, 0.8333, 0.1247], ["N", 0.5, 0.3333, 0.1247], ["N", 0.6667, 0.6667, 0.1247], ["N", 0.8333, 1.0, 0.1247], ["N", 0.6667, 0.1667, 0.1247], ["N", 0.8333, 0.5, 0.1247], ["N", 0.0, 0.8333, 0.1247], ["N", 1.0, 0.3333, 0.1247], ["Ga", 0.1667, 0.6667, 0.1665], ["Ga", 0.3333, 1.0, 0.1665], ["Ga", 0.1667, 0.1667, 0.1665], ["Ga", 0.3333, 0.5, 0.1665], ["Ga", 0.5, 0.8333, 0.1665], ["Ga", 0.5, 0.3333, 0.1665], ["Ga", 0.6667, 0.6667, 0.1665], ["Ga", 0.8333, 1.0, 0.1665], ["Ga", 0.6667, 0.1667, 0.1665], ["Ga", 0.8333, 0.5, 0.1665], ["Ga", 0.0, 0.8333, 0.1665], ["Ga", 1.0, 0.3333, 0.1665], ["N", 0.0, 0.5, 0.1802], ["N", 0.1667, 0.8333, 0.1802], ["N", 0.0, 0.0, 0.1802], ["N", 0.1667, 0.3333, 0.1802], ["N", 0.3333, 0.6667, 0.1802], ["N", 0.3333, 0.1667, 0.1802], ["N", 0.5, 0.5, 0.1802], ["N", 0.6667, 0.8333, 0.1802], ["N", 0.5, 0.0, 0.1802], ["N", 0.6667, 0.3333, 0.1802], ["N", 0.8333, 0.6667, 0.1802], ["N", 0.8333, 0.1667, 0.1802], ["Ga", 0.0, 0.5, 0.222], ["Ga", 0.1667, 0.8333, 0.222], ["Ga", 0.0, 0.0, 0.222], ["Ga", 0.1667, 0.3333, 0.222], ["Ga", 0.3333, 0.6667, 0.222], ["Ga", 0.3333, 0.1667, 0.222], ["Ga", 0.5, 0.5, 0.222], ["Ga", 0.6667, 0.8333, 0.222], ["Ga", 0.5, 0.0, 0.222], ["Ga", 0.6667, 0.3333, 0.222], ["Ga", 0.8333, 0.6667, 0.222], ["Ga", 0.8333, 0.1667, 0.222], ["N", 0.1667, 0.6667, 0.2357], ["N", 0.3333, 1.0, 0.2357], ["N", 0.1667, 0.1667, 0.2357], ["N", 0.3333, 0.5, 0.2357], ["N", 0.5, 0.8333, 0.2357], ["N", 0.5, 0.3333, 0.2357], ["N", 0.6667, 0.6667, 0.2357], ["N", 0.8333, 1.0, 0.2357], ["N", 0.6667, 0.1667, 0.2357], ["N", 0.8333, 0.5, 0.2357], ["N", 0.0, 0.8333, 0.2357], ["N", 1.0, 0.3333, 0.2357], ["H", 0.3333, 1.0, 0.2575], ["H", 0.1667, 0.1667, 0.2575], ["H", 0.3333, 0.5, 0.2575], ["H", 0.5, 0.8333, 0.2575], ["H", 0.6667, 0.6667, 0.2575], ["H", 0.6667, 0.1667, 0.2575], ["H", 0.8333, 0.5, 0.2575], ["H", 0.0, 0.8333, 0.2575], ["H", 1.0, 0.3333, 0.2575], ["O", 0.9878, 0.0058, 0.6972], ["Hf", 0.6783, 0.6619, 0.9324], ["O", 0.0073, 0.137, 0.9072], ["O", 0.3396, 0.1657, 0.7471], ["Sn", 0.5105, 0.3309, 0.9344], ["O", 0.3367, 0.7264, 0.8582], ["O", 0.5202, 0.4928, 0.9598], ["Hf", 0.9667, 0.1511, 0.7787], ["O", 0.3786, 0.5463, 0.6847], ["O", 0.6735, 0.956, 0.6968], ["O", 0.1841, 0.7775, 0.8008], ["O", 0.2594, 0.1378, 0.6908], ["Hf", 0.1331, 0.6391, 0.7665], ["O", 0.1765, 0.998, 0.9163], ["Sn", 0.153, 0.0939, 0.7295], ["O", 0.8339, 0.0849, 0.7389], ["O", 0.498, 0.6566, 0.918], ["Hf", 0.6779, 0.1186, 0.8297], ["O", 0.6332, 0.7101, 0.8013], ["O", 0.6509, 0.3191, 0.6429], ["O", 0.1571, 0.8114, 0.855], ["O", 0.8381, 0.6838, 0.9604], ["Hf", 0.514, 0.3346, 0.7386], ["Sn", 0.1604, 0.6613, 0.8844], ["O", 0.9979, 0.9987, 0.7576], ["O", 0.6656, 0.2236, 0.7971], ["O", 0.6165, 0.7577, 0.8641], ["Hf", 0.5284, 0.8057, 0.7777], ["O", 0.5275, 0.5115, 0.6383], ["O", 0.868, 0.7387, 0.7338], ["O", 0.9406, 0.5039, 0.7405], ["Hf", 0.3078, 0.4967, 0.9317], ["O", 0.733, 0.0382, 0.8643], ["O", 0.8452, 0.8199, 0.9131], ["O", 0.9592, 0.5403, 0.796], ["O", 0.0502, 0.7963, 0.6808], ["Sn", 0.4659, 0.1944, 0.6669], ["O", 0.813, 0.5257, 0.6862], ["O", 0.9294, 0.303, 0.7646], ["O", 0.8201, 0.26, 0.6996], ["O", 0.8435, 0.6943, 0.635], ["Hf", 0.0139, 0.8185, 0.9354], ["O", 0.1789, 0.33, 0.9598], ["O", 0.9978, 0.4965, 0.9622], ["O", 0.0912, 0.2994, 0.6854], ["O", 0.3474, 0.1662, 0.96], ["O", 0.1444, 0.7663, 0.7377], ["Hf", 0.7961, 0.376, 0.7736], ["Hf", 0.1512, 0.1584, 0.9334], ["O", 0.8025, 0.1752, 0.6412], ["Hf", 0.8427, 0.3863, 0.6667], ["O", 0.0387, 0.6937, 0.9102], ["Hf", 0.7919, 0.4499, 0.8758], ["Sn", 0.809, 0.9036, 0.7211], ["O", 0.9125, 0.9222, 0.8549], ["O", 0.1936, 0.5253, 0.9053], ["O", 0.3487, 0.6567, 0.9616], ["O", 0.717, 0.295, 0.8514], ["Sn", 0.1452, 0.1786, 0.6633], ["O", 0.0528, 0.5098, 0.6911], ["Hf", 0.2723, 0.4364, 0.7658], ["Hf", 0.5554, 0.5582, 0.6774], ["O", 0.4834, 0.974, 0.9622], ["Sn", 0.9771, 0.6548, 0.7118], ["O", 0.7299, 0.7472, 0.6879], ["Hf", 0.333, 0.8639, 0.8316], ["Hf", 0.9108, 0.829, 0.6646], ["O", 0.152, 0.2994, 0.7944], ["Hf", 0.199, 0.5028, 0.6645], ["Sn", 0.6577, 0.0937, 0.7248], ["O", 0.1806, 0.8525, 0.961], ["O", 0.6548, 0.798, 0.963], ["O", 0.683, 0.4798, 0.767], ["O", 0.1774, 0.5117, 0.7412], ["O", 0.5202, 0.9091, 0.8114], ["O", 0.6678, 0.3329, 0.961], ["O", 0.6671, 0.783, 0.75], ["O", 1.0, 0.4712, 0.6381], ["O", 0.5421, 0.0949, 0.6888], ["Hf", 0.9966, 0.6815, 0.8272], ["O", 0.0281, 0.0011, 0.9608], ["O", 0.9923, 0.5424, 0.8585], ["Sn", 0.847, 0.9808, 0.8888], ["O", 0.4873, 0.0123, 0.8552], ["O", 0.3335, 0.6446, 0.7804], ["O", 0.3831, 0.8499, 0.9108], ["O", 0.1895, 0.3426, 0.6368], ["Sn", 0.6353, 0.0048, 0.6586], ["Sn", 0.7578, 0.6848, 0.7705], ["O", 0.1349, 0.2649, 0.739], ["O", 0.8268, 0.1649, 0.9615], ["O", 0.6619, 0.8602, 0.6389], ["O", 0.3354, 0.3338, 0.9174], ["O", 0.6617, 0.9388, 0.9128], ["O", 0.4812, 0.0148, 0.6375], ["O", 0.8191, 0.0823, 0.8071], ["O", 0.649, 0.2583, 0.7408], ["O", 0.0148, 0.0111, 0.639], ["O", 0.8021, 0.6128, 0.8498], ["Hf", 0.3491, 0.9965, 0.9322], ["O", 0.8921, 0.761, 0.8036], ["Sn", 0.5131, 0.8284, 0.9422], ["Sn", 0.7539, 0.7596, 0.8369], ["Sn", 0.8417, 0.3329, 0.945], ["O", 0.8428, 0.3585, 0.9053], ["O", 0.449, 0.4655, 0.7501], ["O", 0.3234, 0.1786, 0.6387], ["O", 0.2993, 0.654, 0.6374], ["Hf", 0.538, 0.8756, 0.8767], ["O", 0.6622, 0.4922, 0.91], ["Hf", 0.0074, 0.3467, 0.722], ["O", 0.5309, 0.9388, 0.7503], ["O", 0.5186, 0.3666, 0.6947], ["O", 0.4899, 0.1667, 0.914]]}, "definitions": "The barrier for holes is the channel's valence edge less the insulator's, and that for electrons is the insulator's conduction edge less the channel's. By our own rule, the glass's valence edge passes over one filled level for every 20 anions, which in oxides usually puts it 0.2 to 0.7 eV under the highest, and with nitrogen can put it further. Its conduction edge passes over up to as many empty levels that are spread over fewer than ten atoms.", "run_times": ["r²SCAN and HSE06 on the channel's crystal (4 atoms): 11 s on 16 vCPUs (Intel Xeon).", "melt, quench and vibrations of the glass with PET-MAD, 6 runs (105 atoms): 2,348 to 2,529 s each on 4 vCPUs (AMD EPYC).", "r²SCAN relaxation of the glass in the DFT code, 6 runs (105 atoms): 312 to 804 s each on 16 vCPUs (AMD EPYC, Intel Xeon).", "levels of the glass in the DFT code, once with HSE06 and twice with dielectric-dependent PBE0, 6 runs (105 atoms): 402 to 939 s each on 16 vCPUs (AMD EPYC, Intel Xeon).", "melt and quench of the insulator on the channel with PET-MAD, 10 runs (282 atoms): 832 to 1,632 s each on 16 vCPUs (AMD EPYC, Intel Xeon).", "r²SCAN relaxation of the stack in the DFT code, 10 runs (372 atoms): 363 to 1,098 s each on 16 vCPUs (AMD EPYC, Intel Xeon)."]}